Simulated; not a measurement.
{"material": "amorphous SiO₂/largely crystalline HfO₂ with an oxide layer of 50% B and 50% P", "family": "dipole layers between amorphous silica and largely crystalline hafnia", "design": {"dopant": "P", "codopant": "B", "share": 50}, "added_cations_1e14_per_cm2": {"B": 3.63, "P": 3.63}, "method": "Learned potentials made this structure. NEP89 quenched the two films, and PET-MAD relaxed them, and then, with every mass set to 25 u, melted the middle of the stack at 5000 K, held it at 3200 K for 4.5 ps, cooled it to 1400 K in 9 ps and then to 100 K, and relaxed it. r²SCAN at 500 eV (PAW, Γ point, dipole correction) then relaxed it for up to 12 steps, towards 0.12 eV/Å. Atoms tagged 0 stayed where the potentials put them, and those tagged 2 moved as one body. The undoped stacks' and crystalline oxides' values were calculated beforehand in the DFT code, with the same PAW files. A threshold shift is the vacuum step of a blank, which is the same stack with a layer of HfO₂, less this stack's. In trials with P alone, no chain of bonds joined the silica to the hafnia in 3 of 16 cells. The shift of such a cell is that of two separate faces with the oxide between them, and not of a bonded gate stack.", "check_against_measurements": "This method missed its check: for six elements, differences between mean shifts were 0.32 V off, where 0.25 was allowed and predicting no change gives 0.44. That supports a large change's direction, and not its size. The other quantities are unchecked. No measured shift was compared for B. No measured shift was compared for P.", "limits": "There is no silicon channel, gate metal or fixed charge, and the layer was put at the interface by hand. The potentials have no explicit long-range electrostatics. PET-MAD's energies favour large dipoles more than r²SCAN's do, so it probably exaggerates differences between layers. The slab's free faces can set its gap. The melt's height is fixed by an assumed volume for each oxide, which the added thickness mostly repeats.", "note": "This is one small glass. Its step scatters from glass to glass by 0.6 to 1.2 V, depending on the layer, so only the mean of many is a prediction. A state's shares are as the DFT code divides it among the atoms, and another division would give other shares.", "zero_of_the_shifts": "The blank only adds HfO₂ to HfO₂, which should shift nothing, yet its vacuum step lies 0.26 ± 0.05 V from that of the stack with no layer, for an unknown cause. So the zero of these shifts is unsure by about that much, and those from the blank were mostly more negative than the measured ones.", "threshold_shift_of_all_cells_V": {"mean": -0.343, "standard_error": 0.113, "cells": 126, "mean_from_the_stack_with_no_layer": -0.078}, "r2SCAN": {"vacuum_step_hafnia_less_silica_eV": -1.646, "slab_gap_eV": 3.922, "highest_filled_state_shares": {"Si": 0.06, "O": 0.94, "Hf": 0.0, "P": 0.0, "B": 0.0}, "lowest_empty_state_shares": {"Si": 0.0, "O": 0.39, "Hf": 0.61, "P": 0.0, "B": 0.0}, "threshold_shift_V": 1.025, "largest_force_left_eV_per_angstrom": 0.1, "dopants": {"B": {"effective_coordination_number": 2.95, "oxygen_bond_angstrom": 1.37, "share_of_its_oxygens_on_Si": 0.17, "share_of_its_oxygens_on_Hf": 0.5}, "P": {"effective_coordination_number": 3.89, "oxygen_bond_angstrom": 1.538, "share_of_its_oxygens_on_Si": 0.06, "share_of_its_oxygens_on_Hf": 0.62}}, "Si_O_Si_bridges": 45, "oxygens_on_one_Si": 5, "O_O_bonds": 0}, "structure_from_the_learned_potentials": {"cell_angstrom": [10.5, 10.5, 30.0], "elements": "Si O O Si Si O O O O Si O O O Si O Si O Si O O O O Si O Si Si Si Si O O Si O O O Si Si Si Si O O O O Si O O O Si O O O O O O O O Si O O O O O O O O O Si O Si O Si O Si O O O Hf O O Hf O Hf Hf Hf O O Hf Hf O Hf O O O Hf O Hf O O O O O Hf Hf O O Hf O Hf O O O O O O Hf Hf O O Hf O O O O O Hf O Hf O O O Hf O Hf O O O Hf Hf O O Hf O O O O O O O O P P P O O B O O O O P O O B O O B O B O", "tags": "011110101110101011011100011100110011010010000101001111111101111000100001212211212121211222211211112122212211112111122122121122222212211212112121111111111111111111111111", "positions_angstrom": [[6.169, 8.598, 8.697], [0.254, 0.938, 12.305], [9.679, 3.12, 10.11], [9.358, 0.27, 11.871], [7.782, 5.211, 13.492], [3.147, 6.063, 6.938], [1.065, 6.242, 11.49], [7.966, 6.501, 6.195], [5.347, 8.348, 10.052], [8.184, 7.941, 12.259], [5.753, 1.438, 17.015], [3.481, 0.656, 8.358], [7.049, 3.914, 10.255], [1.668, 5.991, 7.628], [6.705, 8.573, 12.333], [1.436, 3.488, 6.329], [2.218, 10.117, 13.299], [1.783, 1.106, 12.859], [7.749, 8.847, 8.889], [1.183, 4.88, 13.782], [5.007, 1.301, 10.363], [2.169, 8.562, 11.071], [9.06, 3.06, 6.675], [9.16, 4.525, 7.319], [2.323, 1.757, 8.546], [8.422, 3.799, 10.883], [4.93, 5.043, 12.288], [1.235, 7.444, 10.368], [2.502, 4.258, 5.316], [5.231, 5.897, 5.538], [8.917, 7.907, 9.537], [8.663, 4.305, 12.412], [0.892, 1.212, 9.067], [1.892, 6.64, 9.108], [5.395, 7.934, 11.599], [1.856, 3.694, 14.697], [6.396, 6.218, 6.682], [2.636, 8.724, 12.635], [6.425, 4.864, 7.619], [9.197, 1.808, 7.708], [8.27, 6.759, 13.357], [5.918, 7.503, 7.538], [6.14, 3.351, 7.042], [2.119, 2.193, 6.993], [5.834, 2.175, 8.112], [2.997, 2.867, 9.551], [3.899, 4.96, 5.966], [4.233, 8.517, 12.539], [10.445, 3.09, 5.734], [4.702, 3.563, 6.293], [1.969, 7.524, 13.514], [2.817, 1.598, 11.738], [6.186, 4.883, 13.367], [1.091, 3.5, 16.085], [5.455, 6.321, 11.454], [3.894, 2.391, 10.851], [4.608, 3.625, 11.594], [9.143, 0.649, 10.277], [7.493, 2.953, 6.16], [3.457, 5.543, 12.758], [8.322, 7.172, 10.847], [10.443, 8.351, 9.905], [1.805, 2.274, 13.954], [9.209, 6.753, 8.526], [0.376, 6.528, 6.708], [5.028, 0.92, 8.776], [9.262, 9.162, 12.216], [9.854, 1.72, 9.191], [5.696, 10.062, 8.276], [9.309, 6.097, 7.078], [1.32, 4.409, 7.689], [1.909, 6.019, 12.891], [7.336, 10.091, 22.866], [10.334, 5.564, 20.203], [2.082, 2.356, 24.632], [5.586, 3.727, 23.156], [5.638, 3.467, 20.951], [0.355, 8.886, 19.211], [3.838, 6.31, 24.259], [2.2, 6.293, 20.808], [2.086, 3.726, 23.159], [5.595, 10.299, 18.688], [9.085, 8.977, 23.159], [9.06, 8.476, 20.95], [5.589, 5.165, 24.683], [7.201, 2.091, 20.477], [0.48, 7.49, 20.599], [7.334, 7.565, 22.675], [0.338, 6.312, 24.259], [0.333, 7.564, 22.675], [9.086, 7.607, 24.632], [7.195, 8.798, 19.089], [2.182, 10.009, 19.149], [5.588, 10.415, 24.682], [1.92, 4.817, 19.48], [5.522, 0.94, 20.526], [1.204, 6.233, 18.048], [9.041, 3.634, 20.846], [2.083, 7.605, 24.634], [8.872, 10.221, 14.773], [2.085, 8.976, 23.16], [7.338, 6.312, 24.258], [3.831, 7.564, 22.676], [8.129, 0.858, 12.833], [0.336, 1.063, 24.257], [0.336, 10.09, 22.869], [0.359, 2.044, 20.523], [5.582, 8.606, 21.167], [3.515, 6.479, 18.611], [2.009, 3.468, 21.071], [0.332, 2.314, 22.673], [4.666, 4.828, 16.927], [0.235, 0.87, 18.752], [10.464, 2.424, 17.224], [7.177, 7.474, 20.56], [9.086, 10.415, 24.682], [3.829, 2.314, 22.673], [3.832, 2.17, 20.446], [0.338, 4.841, 22.87], [2.087, 10.414, 24.683], [2.149, 8.795, 20.96], [5.583, 2.357, 24.628], [3.685, 0.936, 18.735], [5.451, 4.85, 18.739], [2.089, 5.164, 24.684], [3.836, 1.063, 24.257], [9.083, 2.357, 24.628], [3.836, 4.84, 22.869], [5.584, 7.606, 24.631], [9.086, 3.728, 23.157], [6.537, 3.078, 18.534], [7.337, 1.063, 24.255], [3.835, 10.09, 22.869], [9.091, 0.977, 20.771], [2.06, 0.94, 20.661], [5.585, 8.978, 23.158], [3.906, 7.542, 20.543], [7.332, 2.316, 22.672], [7.451, 0.759, 18.935], [9.024, 9.951, 19.271], [9.087, 5.165, 24.682], [0.384, 0.595, 16.09], [7.337, 4.842, 22.867], [3.707, 3.829, 19.188], [6.664, 0.625, 14.719], [0.634, 3.332, 18.932], [2.319, 8.444, 17.422], [4.039, 9.042, 19.224], [5.474, 0.398, 15.74], [9.429, 0.138, 16.186], [2.465, 6.96, 17.52], [9.095, 4.003, 17.207], [2.902, 6.255, 16.188], [7.865, 0.415, 14.098], [7.987, 5.653, 20.079], [8.727, 1.465, 16.587], [5.655, 9.669, 16.646], [8.245, 4.935, 15.048], [7.862, 4.516, 16.499], [3.365, 4.167, 15.099], [7.109, 5.511, 17.344], [6.448, 2.58, 17.243], [4.207, 0.683, 15.086], [5.499, 6.297, 20.129], [9.109, 4.953, 20.326], [9.121, 9.557, 17.196], [3.675, 5.055, 16.079], [6.903, 3.293, 16.177]]}, "structure_after_r2SCAN": {"cell_angstrom": [10.5, 10.5, 30.0], "elements": "Si O O Si Si O O O O Si O O O Si O Si O Si O O O O Si O Si Si Si Si O O Si O O O Si Si Si Si O O O O Si O O O Si O O O O O O O O Si O O O O O O O O O Si O Si O Si O Si O O O Hf O O Hf O Hf Hf Hf O O Hf Hf O Hf O O O Hf O Hf O O O O O Hf Hf O O Hf O Hf O O O O O O Hf Hf O O Hf O O O O O Hf O Hf O O O Hf O Hf O O O Hf Hf O O Hf O O O O O O O O P P P O O B O O O O P O O B O O B O B O", "tags": "011110101110101011011100011100110011010010000101001111111101111000100001212211212121211222211211112122212211112111122122121122222212211212112121111111111111111111111111", "positions_angstrom": [[6.169, 8.598, 8.697], [0.223, 0.883, 12.214], [9.668, 3.11, 10.111], [9.312, 0.243, 11.808], [7.76, 5.197, 13.467], [3.147, 6.063, 6.938], [1.023, 6.21, 11.479], [7.966, 6.501, 6.195], [5.342, 8.348, 10.049], [8.155, 7.914, 12.242], [5.726, 1.322, 16.892], [3.481, 0.656, 8.358], [7.047, 3.959, 10.22], [1.668, 5.991, 7.628], [6.679, 8.54, 12.332], [1.436, 3.488, 6.329], [2.16, 10.063, 13.269], [1.74, 1.036, 12.785], [7.749, 8.847, 8.889], [1.165, 4.83, 13.763], [5.013, 1.291, 10.36], [2.164, 8.514, 11.072], [9.06, 3.06, 6.675], [9.16, 4.525, 7.319], [2.323, 1.757, 8.546], [8.408, 3.805, 10.862], [4.907, 5.022, 12.271], [1.213, 7.418, 10.367], [2.502, 4.258, 5.316], [5.231, 5.897, 5.538], [8.907, 7.899, 9.539], [8.64, 4.287, 12.399], [0.892, 1.212, 9.067], [1.892, 6.64, 9.108], [5.368, 7.912, 11.591], [1.836, 3.604, 14.619], [6.396, 6.218, 6.682], [2.614, 8.671, 12.637], [6.425, 4.864, 7.619], [9.197, 1.808, 7.708], [8.258, 6.741, 13.347], [5.918, 7.503, 7.538], [6.14, 3.351, 7.042], [2.119, 2.193, 6.993], [5.834, 2.175, 8.112], [2.998, 2.863, 9.552], [3.899, 4.96, 5.966], [4.212, 8.485, 12.546], [10.445, 3.09, 5.734], [4.702, 3.563, 6.293], [1.941, 7.474, 13.511], [2.813, 1.525, 11.701], [6.163, 4.881, 13.356], [1.128, 3.39, 16.04], [5.424, 6.302, 11.434], [3.887, 2.363, 10.85], [4.596, 3.588, 11.609], [9.108, 0.632, 10.222], [7.493, 2.953, 6.16], [3.426, 5.52, 12.72], [8.296, 7.144, 10.832], [10.429, 8.34, 9.919], [1.7, 2.207, 13.865], [9.209, 6.753, 8.526], [0.376, 6.528, 6.708], [5.028, 0.92, 8.776], [9.218, 9.145, 12.175], [9.854, 1.72, 9.191], [5.696, 10.062, 8.276], [9.309, 6.097, 7.078], [1.32, 4.409, 7.689], [1.878, 5.978, 12.871], [7.349, 9.806, 22.734], [10.373, 5.306, 20.058], [2.095, 2.07, 24.499], [5.599, 3.442, 23.024], [5.643, 3.199, 20.838], [0.366, 8.638, 19.064], [3.851, 6.025, 24.127], [2.22, 6.045, 20.659], [2.099, 3.44, 23.026], [5.618, 10.067, 18.556], [9.098, 8.692, 23.026], [9.08, 8.223, 20.815], [5.601, 4.88, 24.55], [7.214, 1.848, 20.341], [0.49, 7.241, 20.459], [7.347, 7.28, 22.542], [0.351, 6.027, 24.127], [0.346, 7.279, 22.542], [9.098, 7.321, 24.5], [7.209, 8.563, 18.953], [2.203, 9.758, 19.003], [5.6, 10.13, 24.549], [1.937, 4.564, 19.348], [5.534, 0.697, 20.38], [1.277, 5.968, 17.882], [9.073, 3.376, 20.709], [2.096, 7.32, 24.502], [8.693, 10.115, 14.682], [2.098, 8.691, 23.028], [7.35, 6.026, 24.126], [3.843, 7.279, 22.543], [8.086, 0.858, 12.754], [0.349, 0.777, 24.124], [0.349, 9.804, 22.736], [0.372, 1.783, 20.384], [5.602, 8.359, 21.034], [3.585, 6.248, 18.468], [2.019, 3.203, 20.935], [0.345, 2.028, 22.54], [4.704, 4.557, 16.793], [0.247, 0.64, 18.598], [10.465, 2.258, 17.088], [7.2, 7.232, 20.429], [9.099, 10.13, 24.55], [3.842, 2.028, 22.54], [3.838, 1.915, 20.31], [0.35, 4.556, 22.737], [2.099, 10.129, 24.55], [2.156, 8.531, 20.812], [5.596, 2.072, 24.495], [3.694, 0.699, 18.603], [5.453, 4.632, 18.618], [2.102, 4.878, 24.551], [3.849, 0.778, 24.125], [9.096, 2.072, 24.496], [3.849, 4.555, 22.736], [5.596, 7.321, 24.498], [9.099, 3.442, 23.024], [6.585, 2.884, 18.427], [7.35, 0.778, 24.123], [3.848, 9.804, 22.736], [9.11, 0.715, 20.626], [2.07, 0.672, 20.527], [5.598, 8.692, 23.025], [3.93, 7.298, 20.41], [7.344, 2.031, 22.539], [7.454, 0.529, 18.798], [9.04, 9.712, 19.114], [9.1, 4.88, 24.55], [0.291, 0.474, 15.878], [7.35, 4.557, 22.734], [3.723, 3.585, 19.071], [6.526, 0.604, 14.55], [0.646, 3.085, 18.809], [2.359, 8.202, 17.304], [4.066, 8.81, 19.104], [5.409, 0.297, 15.636], [9.346, 0.008, 16.051], [2.528, 6.72, 17.38], [9.126, 3.864, 17.106], [3.004, 6.066, 16.042], [7.748, 0.374, 13.984], [8.027, 5.414, 19.994], [8.672, 1.317, 16.533], [5.69, 9.548, 16.49], [8.245, 4.89, 15.01], [7.877, 4.389, 16.43], [3.388, 3.982, 14.942], [7.111, 5.35, 17.305], [6.482, 2.42, 17.122], [4.087, 0.529, 15.083], [5.526, 6.057, 20.021], [9.145, 4.7, 20.202], [9.118, 9.386, 17.037], [3.74, 4.84, 15.933], [6.946, 3.16, 16.074]]}, "run_times": ["melt and quench of 2 cells with the learned potential PET-MAD, 64 runs (168 atoms): 2,124 to 6,098 s each on 4 vCPUs (AMD EPYC, Intel Xeon).", "r²SCAN relaxation, 128 runs (168 atoms): 118 to 1,279 s each on 16 vCPUs (AMD EPYC, Intel Xeon).", "HSE06 single point, 4 runs (168 atoms): 417 to 1,063 s each on 16 vCPUs (AMD EPYC, Intel Xeon)."]}